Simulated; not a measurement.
{"formula": "Mo", "space_group": "Im-3m", "property": "relaxed structure and ground state", "method": {"name": "r²SCANh", "program": "dft", "in_general": "The crystal is relaxed with density functional theory in a plane-wave PAW code, using r²SCANh, a hybrid of r²SCAN with a tenth of exact exchange, with spin. DFT starts from a learned potential's guess (PET-MAD or PET-OMat) where that lies near the starting structure, and from the starting structure too where the guess goes far. A few collinear magnetic orders are tried wherever a moment survives, and the relaxation keeps the starting symmetry unless such an order lowers it. All this is at 0 K, for perfectly ordered crystals, without zero-point energy, spin–orbit coupling, a Hubbard U or long-range dispersion forces. Here r²SCAN relaxes each crystal first and searches its magnetic orders. r²SCANh then relaxes it again on a coarser k-mesh, and its energy is corrected to the usual mesh by the change that r²SCAN shows between the two. That leaves an error of about 2 meV per atom in an insulator, and up to 20 in a metal. Where both functionals give a crystal no moments and a gap of over 0.15 eV, and r²SCAN shows that the coarser mesh displaces its structure, that is corrected in the same way."}, "notes": ["r²SCANh began from r²SCAN's result, and ran on a coarser k-mesh. Its energy is corrected to the usual mesh by the change that r²SCAN shows between the two, which in a metal leaves it uncertain by 5 to 20 meV per atom."], "values": {"volume_Å3_per_atom": 15.56, "density_g_per_cm3": 10.24, "formation_energy_eV_per_atom": 0.0, "band_gap_eV": 0.0, "magnetic_order": "none"}, "structure": {"cell": {"a": 3.145}, "sites": [["Mo", "2a", 0, 0, 0]], "relaxed_in": "r²SCANh", "starting_structure": "a measured one from the Crystallography Open Database", "before_relaxation": {"space_group": "Im-3m", "cell": {"a": 3.146}, "sites": [["Mo", "2a", 0, 0, 0]]}}, "measured": ["Measured at an unlisted temperature: a = 3.146 Å (Bernuy-Lopez et al., Chemistry of Materials, 2007; COD 4001313). The relaxed volume is 0.1% smaller."], "notes_on_the_results": {"notes": ["Relaxed Mo: space group Im-3m, 1 atom in the primitive cell, 15.56 Å³ per atom, 10.24 g/cm³", "Neighbours: Mo has 14 Mo (8 at 2.72 and 6 at 3.15 Å).", "Formation energy: 0.000 eV per atom, from bcc Mo (space group Im-3m).", "Magnetism: no moments. No lower state with moments came from a search in r²SCAN, or from a start with high spins in r²SCANh.", "r²SCAN had relaxed the crystal to 15.64 Å³ per atom.", "Band gap (r²SCANh): none, so it is a metal."]}, "run_times": {"this_calculation": ["r²SCAN single point, 7 runs (1 atom): from 1 s (15×15×15 k-mesh, light settings) to 12 s (24×24×24 k-mesh, spin-polarised) on 4 vCPUs (Intel Xeon), summing to 25 s.", "r²SCAN relaxation, 2 runs (1 atom): 9 s (18×18×18 k-mesh, 5 steps) and 11 s (24×24×24 k-mesh, 4 steps) on 4 vCPUs (Intel Xeon).", "r²SCANh single point, 3 runs (1 atom, 14×14×14 k-mesh): from 16 s to 77 s (spin-polarised) on 16 vCPUs (Intel Xeon), summing to 2.6 min.", "r²SCANh relaxation, 2 runs (1 atom, 14×14×14 k-mesh, 4 steps): 89 s and 2.6 min (spin-polarised) on 16 vCPUs (AMD EPYC).", "Together these used 1.8 vCPU-hours."]}}